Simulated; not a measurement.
{"formula": "MgS", "space_group": "Fm-3m", "property": "the optical frequencies, with the atoms that move in each", "method": {"name": "lattice dynamics at Γ, starting from the crystal as relaxed in revTPSS", "program": "VASP 6.6.1", "run_in": "revTPSS", "as_run": ["VASP calculated the vibrations at Γ from displacements in revTPSS, for the relaxed crystal."], "in_general": "The harmonic frequencies at the zone centre of the primitive cell are calculated in the ground state's own method and magnetic order, for a metal or an insulator. They leave out the longitudinal shift, anharmonicity and the rest of the zone, so they can't show that a crystal is stable. Against 15 or more crystals' measurements, r²SCAN's and HSE06's highest frequency was typically 2 or 3% off, more if soft. Our DFT code gives the force constants, or VASP the forces on displaced atoms, from which our own scripts take them. The scripts impose the crystal's symmetry and the acoustic sum rule, and find the modes."}, "notes": ["VASP calculated the vibrations at Γ from displacements in revTPSS, for the relaxed crystal."], "values": {"lowest_optical_vibration_at_Γ_in_cm⁻¹": 239, "highest_vibration_at_Γ_without_the_longitudinal_shift_in_cm⁻¹": 239}, "structure": {"cell": {"a": 5.214}, "sites": [["Mg", "4a", 0, 0, 0], ["S", "4b", 0.5, 0.5, 0.5]], "relaxed_in": "revTPSS", "starting_structure": "a measured one from the Crystallography Open Database"}, "notes_on_the_results": {"notes": ["Optical vibrations at Γ in cm⁻¹: 239 (×3). Its kinetic energy is 57% Mg and 43% S. In a polar crystal these are the transverse frequencies.", "Each element's frequency in cm⁻¹, if one of its atoms moved in every primitive cell, all in step, with the other atoms held, as a root mean square over sites and directions: Mg 180 and S 157. That leaves out the forces between an atom and its own copies, the nearest 3.7 Å away, so an atom that moved alone could be far faster. The root mean square of all the frequencies at Γ, with the three acoustic ones as zero, is 169 cm⁻¹."]}, "run_times": {"this_calculation": ["VASP, revTPSS forces in one displaced cell for Γ phonons, 2 runs (2 atoms, 6×6×6 k-mesh): 12 to 14 s each on 16 vCPUs (Intel Xeon)."]}}